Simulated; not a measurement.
{"formula": "LaSn2Bi3", "space_group": "Pmc2_1", "property": "orbital make-up of the electronic states", "method": {"name": "r²SCAN+rVV10, with Löwdin's projections of the states", "program": "our DFT code", "known_error": "In our tests on 61 crystals, our DFT code and VASP agreed within 0.05 eV on a centre and 1 point on a share nine times in ten, but another choice of orbitals often changes a share by 10 to 60% of itself, and typically moves a centre by 0.1 eV, or by 0.3 for an early metal's d and 0.7 for a metal's p."}, "notes": ["Our DFT code projects the states on free atoms' orbitals, made orthogonal by Löwdin's method, and our own script averages over energy, so counts and shares are approximate.", "A shell's centre is the mean energy of the middle 80% of its filled states, over all its element's atoms, and its marks are the means around their 10% and 90% points. Its count includes its share of the bonds, so a formally empty shell has one too.", "Energies are from the Fermi level, and states are counted down to −12 eV, or −17 for La 5d, Sn 5s, Sn 5p, Bi 6s and Bi 6p. A shell may have gaps between its marks, so its centre is a mean and needn't be a level. Weight in a distant band can pull a mark far out, and the centre too.", "Densities of states are of both spins, and are converged to about 5%, except beside narrow peaks and in dips. Those at the Fermi level are averaged over about 0.1 eV, so beside a steep edge they take in its tail.", "The rest of the states lies in shells that aren't named, such as most elements' outer s, or in no orbital, as between the atoms. Most metals' empty p shells aren't projected on, so their neighbours' counts and shares take in part of that weight.", "The d shell of La is wide enough to take in part of the neighbours' states, so its weight in the filled states and at the Fermi level can be too high.", "The f shell of La is empty in the free atom, so its count is mixed in from other states, and its weight in the filled states and at the Fermi level depends much on the projection.", "These states are calculated without spin–orbit coupling, which would split Bi 6p and Sn 5p."], "caution": "The crystal's structure or ground state is in some doubt; see the notes after the results.", "values": {"filled_shells": {"La 5d": {"electrons_per_atom": 2.2, "centre_eV": -2.3, "lower_mark_eV": null, "upper_mark_eV": -0.6}, "La 4f": {"electrons_per_atom": 0.2, "centre_eV": -1.3, "lower_mark_eV": -4.4, "upper_mark_eV": -0.3}, "Sn 5s": {"electrons_per_atom": 1.6, "centre_eV": -6.99, "lower_mark_eV": -10.0, "upper_mark_eV": -3.3}, "Sn 5p": {"electrons_per_atom": 2.3, "centre_eV": null, "lower_mark_eV": null, "upper_mark_eV": -0.9}, "Bi 6s": {"electrons_per_atom": 1.7, "centre_eV": -10.83, "lower_mark_eV": -11.9, "upper_mark_eV": -7.0}, "Bi 6p": {"electrons_per_atom": 3.3, "centre_eV": -2.33, "lower_mark_eV": -5.6, "upper_mark_eV": -0.7}}, "states_at_the_fermi_level_per_eV_per_atom": 0.23, "mean_states_per_eV_per_atom_in_ranges_from_the_fermi_level": {"−1.5 to 0 eV": 0.57, "−0.3 to 0 eV": 0.24, "0 to 0.3 eV": 0.35, "0 to 1.5 eV": 0.48}, "shares_at_the_fermi_level_percent": {"Bi 6p": 53, "Sn 5p": 16, "La 5d": 14, "Sn 5s": 8, "La 4f": 4, "Bi 6s": 2, "the rest": 3}, "states_at_the_fermi_level_per_eV_per_atom_of_its_element": {"La 5d": 0.19, "La 4f": 0.053, "Sn 5s": 0.054, "Sn 5p": 0.11, "Bi 6s": 0.011, "Bi 6p": 0.24}}, "structure": {"cell": {"a": 4.457, "b": 11.848, "c": 7.376}, "sites": [["La", "2a", 0, 0.1285, 0], ["Sn", "2a", 0, 0.1689, 0.4559], ["Sn", "2b", 0.5, 0.44, 0.4922], ["Bi", "2a", 0, 0.3584, 0.7181], ["Bi", "2b", 0.5, 0.0508, 0.6803], ["Bi", "2b", 0.5, 0.3241, 0.1312]], "relaxed_in": "r²SCAN+rVV10", "starting_structure": "a calculated one from the Alexandria database"}, "ground_state": {"method": "r²SCAN+rVV10", "program": "our DFT code", "energy_above_hull_meV_per_atom": 85, "magnetic_order": "none"}, "notes_on_the_results": {"notes": ["Part of Sn 5p lies far down, among the s bands, which pull its lower mark down to −8.9 eV, and can pull its centre too, which comes out at −2.88 eV, so neither is given as a value.", "Part of La 5d lies far down, among the s bands, which pull its lower mark down to −8.3 eV, so that isn't given as a value.", "Within 1.5 eV of the Fermi level the density of states, per eV and atom and averaged over about 0.1 eV, is highest (0.80) at the lower end of that range. Within 1.5 eV of the Fermi level it is lowest (0.21) at −0.05 eV.", "The remaining notes are on the crystal's structure and ground state.", "The crystal's relaxation moved far from the starting structure.", "Spin–orbit coupling takes the ground state's density of states at the Fermi level from 0.23 to 0.33 per eV per atom."]}, "run_times": {"this_property": ["Our DFT code, r²SCAN+rVV10 single point with density of states (12 atoms, 120 k-points, 810-point k-mesh for the density of states): 1.7 min on 16 vCPUs (Intel Xeon)."]}}